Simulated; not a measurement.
{"series": "Ions by the loss of OiPr from TiClₙ(OiPr), in the gas", "what_changes": "the number of Cl ligands, n", "about": "These values are gathered from the members' own records, and the series may have further members that aren't given here. A pair of members is compared in the methods that have both. The methods disagree on it if two put it in opposite orders, each by more than any stated margin, and it's otherwise too close to tell if one is within that margin. Signs are counted likewise. A percentage is null where the mean size is within the margin. Agreement between methods doesn't show that they're right.", "quantities": [{"quantity": "the threshold at 0 K of dissociative attachment, with the electron on what is lost, in eV", "methods_and_checks": ["A threshold is the least energy that an electron has to bring for the parts at rest, with no barrier or resonance calculated, and a negative one means that the step gives out energy. Single points in PySCF, in a triple-zeta basis with diffuse functions (quadruple zeta for CCSD(T)), on ωB97X-D3(BJ) structures, with a shared spin–orbit shift and, unless the value is vertical, zero-point energy. A member may never have been made. Each ion has the lowest form that any start reached. Other isomers weren't searched for, and may lie lower. Thresholds of attachment aren't checked against measurements."], "members": [{"member": "e⁻ + Ti(OiPr) → Ti + OiPr⁻", "note": "The methods disagree on the spin of Ti(OiPr): the doublet is lower in ωB97M-V, by up to 0.08 eV. The relaxed Ti(OiPr) is taken as the quartet in every method. The methods disagree on the spin of Ti: the quintet is lower in r²SCAN-D4, by up to 0.37 eV. The relaxed Ti is taken as the triplet in every method.", "ωB97M-V": 2.15, "PBE0-D3(BJ)": 2.58, "r²SCAN-D4": 2.95, "B2GP-PLYP-D3(BJ)": 2.16, "CCSD(T)": 2.18}, {"member": "e⁻ + TiCl3(OiPr) → TiCl3 + OiPr⁻", "ωB97M-V": 2.23, "PBE0-D3(BJ)": 2.39, "r²SCAN-D4": 2.62, "B2GP-PLYP-D3(BJ)": 2.67}], "agreement": {"margin": 0.05, "all methods": {"on_each_member's_sign": {"agree": 2, "disagree": 0}, "on_each_pair's_order": {"agree": 0, "disagree": 1}}, "PBE0-D3(BJ) against ωB97M-V": {"on_each_member's_sign": {"agree": 2, "disagree": 0}, "on_each_pair's_order": {"agree": 0, "disagree": 1}, "mean_difference": 0.295, "mean_absolute_difference_as_percent_of_the_mean_size": 13.5, "mean_absolute_difference_in_changes_between_members_as_percent_of_their_mean_size": 337.5}, "r²SCAN-D4 against ωB97M-V": {"on_each_member's_sign": {"agree": 2, "disagree": 0}, "on_each_pair's_order": {"agree": 0, "disagree": 1}, "mean_difference": 0.595, "mean_absolute_difference_as_percent_of_the_mean_size": 27.2, "mean_absolute_difference_in_changes_between_members_as_percent_of_their_mean_size": 512.5}, "B2GP-PLYP-D3(BJ) against ωB97M-V": {"on_each_member's_sign": {"agree": 2, "disagree": 0}, "on_each_pair's_order": {"agree": 1, "disagree": 0}, "mean_difference": 0.225, "mean_absolute_difference_as_percent_of_the_mean_size": 10.3, "mean_absolute_difference_in_changes_between_members_as_percent_of_their_mean_size": 537.5}}}, {"quantity": "the threshold at 0 K of dissociative ionisation, in eV", "methods_and_checks": ["A threshold is the least energy that an electron has to bring for the parts at rest, with no barrier or resonance calculated, and a negative one means that the step gives out energy. Single points in PySCF, in a triple-zeta basis with diffuse functions (quadruple zeta for CCSD(T)), on ωB97X-D3(BJ) structures, with a shared spin–orbit shift and, unless the value is vertical, zero-point energy. A member may never have been made. Each ion has the lowest form that any start reached. Other isomers weren't searched for, and may lie lower. The check that follows covers only the members that are marked as within it. On 16 measured thresholds of dissociative ionisation (of halomethanes, three hydrides and three carbonyls), ωB97M-V is off by a mean of 0.25 eV (2.1%), which passes the limit of 3% that was set beforehand, as do its trends."], "members": [{"member": "e⁻ + Ti(OiPr) → Ti⁺ + OiPr + 2 e⁻", "note": "The methods disagree on the spin of Ti(OiPr): the doublet is lower in ωB97M-V, by up to 0.08 eV. The relaxed Ti(OiPr) is taken as the quartet in every method. ωB97M-V is 0.61 eV from CCSD(T) for this value, so the main value is unsure.", "ωB97M-V": 10.47, "PBE0-D3(BJ)": 10.62, "r²SCAN-D4": 10.74, "B2GP-PLYP-D3(BJ)": 10.76, "CCSD(T)": 11.09}, {"member": "e⁻ + TiCl3(OiPr) → TiCl3⁺ + OiPr + 2 e⁻", "ωB97M-V": 13.13, "PBE0-D3(BJ)": 13.0, "r²SCAN-D4": 12.96, "B2GP-PLYP-D3(BJ)": 13.21}], "agreement": {"margin": 0.05, "all methods": {"on_each_member's_sign": {"agree": 2, "disagree": 0}, "on_each_pair's_order": {"agree": 1, "disagree": 0}}, "PBE0-D3(BJ) against ωB97M-V": {"on_each_member's_sign": {"agree": 2, "disagree": 0}, "on_each_pair's_order": {"agree": 1, "disagree": 0}, "mean_difference": 0.01, "mean_absolute_difference_as_percent_of_the_mean_size": 1.2, "mean_absolute_difference_in_changes_between_members_as_percent_of_their_mean_size": 10.5}, "r²SCAN-D4 against ωB97M-V": {"on_each_member's_sign": {"agree": 2, "disagree": 0}, "on_each_pair's_order": {"agree": 1, "disagree": 0}, "mean_difference": 0.05, "mean_absolute_difference_as_percent_of_the_mean_size": 1.9, "mean_absolute_difference_in_changes_between_members_as_percent_of_their_mean_size": 16.5}, "B2GP-PLYP-D3(BJ) against ωB97M-V": {"on_each_member's_sign": {"agree": 2, "disagree": 0}, "on_each_pair's_order": {"agree": 1, "disagree": 0}, "mean_difference": 0.185, "mean_absolute_difference_as_percent_of_the_mean_size": 1.6, "mean_absolute_difference_in_changes_between_members_as_percent_of_their_mean_size": 7.9}}}, {"quantity": "the threshold at 0 K of dissociative attachment, with the electron on what remains, in eV", "methods_and_checks": ["A threshold is the least energy that an electron has to bring for the parts at rest, with no barrier or resonance calculated, and a negative one means that the step gives out energy. Single points in PySCF, in a triple-zeta basis with diffuse functions (quadruple zeta for CCSD(T)), on ωB97X-D3(BJ) structures, with a shared spin–orbit shift and, unless the value is vertical, zero-point energy. A member may never have been made. Each ion has the lowest form that any start reached. Other isomers weren't searched for, and may lie lower. Thresholds of attachment aren't checked against measurements."], "members": [{"member": "e⁻ + Ti(OiPr) → Ti⁻ + OiPr", "note": "The methods disagree on the spin of Ti(OiPr): the doublet is lower in ωB97M-V, by up to 0.08 eV. The relaxed Ti(OiPr) is taken as the quartet in every method.", "ωB97M-V": 3.82, "PBE0-D3(BJ)": 3.82, "r²SCAN-D4": 3.79, "B2GP-PLYP-D3(BJ)": 4.05, "CCSD(T)": 4.1}, {"member": "e⁻ + TiCl3(OiPr) → TiCl3⁻ + OiPr", "ωB97M-V": 1.77, "PBE0-D3(BJ)": 1.98, "r²SCAN-D4": 2.46, "B2GP-PLYP-D3(BJ)": 2.45}], "agreement": {"margin": 0.05, "all methods": {"on_each_member's_sign": {"agree": 2, "disagree": 0}, "on_each_pair's_order": {"agree": 1, "disagree": 0}}, "PBE0-D3(BJ) against ωB97M-V": {"on_each_member's_sign": {"agree": 2, "disagree": 0}, "on_each_pair's_order": {"agree": 1, "disagree": 0}, "mean_difference": 0.105, "mean_absolute_difference_as_percent_of_the_mean_size": 3.8, "mean_absolute_difference_in_changes_between_members_as_percent_of_their_mean_size": 10.2}, "r²SCAN-D4 against ωB97M-V": {"on_each_member's_sign": {"agree": 2, "disagree": 0}, "on_each_pair's_order": {"agree": 1, "disagree": 0}, "mean_difference": 0.33, "mean_absolute_difference_as_percent_of_the_mean_size": 12.9, "mean_absolute_difference_in_changes_between_members_as_percent_of_their_mean_size": 35.1}, "B2GP-PLYP-D3(BJ) against ωB97M-V": {"on_each_member's_sign": {"agree": 2, "disagree": 0}, "on_each_pair's_order": {"agree": 1, "disagree": 0}, "mean_difference": 0.455, "mean_absolute_difference_as_percent_of_the_mean_size": 16.3, "mean_absolute_difference_in_changes_between_members_as_percent_of_their_mean_size": 22.0}}}]}